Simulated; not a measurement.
{"title": "Dissociative adsorption, on bare Ir(111): Ta(NMe₂)₅ dissociates at its bond to NMe₂", "sort": "dissociative adsorption", "process": "Steps of this sort occur in chemical vapour and atomic layer deposition. These molecules and this surface are one of many combinations that were calculated for comparison, and need not be a working process.", "equation": "Ta(NMe₂)₅ → Ta(NMe₂)₄* + NMe₂*", "notation": "A star marks what is bound to the surface. NMe₂ is dimethylamido.", "surface": "bare Ir(111)", "molecules": ["Ta(NMe₂)₅, pentakis(dimethylamido)tantalum (PDMAT)"], "series": [{"series": "on several surfaces: Ta(NMe₂)₅ dissociates at its bond to NMe₂", "what_changes": "the surface", "here": "bare Ir(111)"}, {"series": "on bare Ir(111): TaL₅ dissociates at its bond to L", "what_changes": "the ligand L", "here": "NMe₂"}], "method": {"slab": "The slab was cut from the bulk crystal, with 4 atomic layers. The lowest 2 are held at the bulk's places. The cell has r²SCAN+rVV10's own lattice constants. For this record DFT relaxed all but the 32 held atoms of the slab's 64 (Ir₆₄), in a periodic cell of 10.84 by 10.84 Å at 120° (1.02 nm²) that is 27.5 Å high.", "dft": "Plane-wave PAW DFT in our DFT code, with a cutoff of 570 eV (around which the plane waves fade out), a 3×3 mesh of k-points shifted from Γ by 0.5 and 0.5 of a step, Gaussian smearing of 0.2 eV and a dipole correction. Each gas is one molecule in a box, at the same cutoff. Structures were converged on r²SCAN+rVV10's own forces, to 0.03 eV/Å unless a doubt says otherwise, by our optimiser, in which a learned potential only chooses the next point. Each energy is then a single point with a search for lower electronic states, magnetic ones included. The values in rev-vdW-DF2 and RPBE are such single points on r²SCAN+rVV10's structures, and not those methods' own minima or saddles. RPBE has no dispersion term, so can put a state that dispersion binds, as it does a large adsorbed molecule, far too high.", "search": "Paths were searched with the potential PET-MAD (PET-MAD-S 1.6, learned from r²SCAN without spin), with D3(BJ) added. From 6 choices of reacting atoms it relaxed 224 poses with the bonds half made, tried to climb from 36 of them to saddles, and drove the bonds from 20 other starts, and found 5 paths, repeats included. The choices were of these sorts: over one Ir atom; with the molecule's Ta brought to an Ir atom bonded to nine Ir, and its N to an Ir atom bonded to nine Ir; with only the ligand brought to an Ir atom bonded to nine Ir. A second learned potential made 183 further searches for saddles and relaxed 200 poses of the adsorbed gas. The path that is given began as the second potential's proposal. 5 of the lowest paths were then tried in DFT. The record gives one that runs downhill from the gas if there is one, and otherwise the lowest, preferring those without side reactions. Each saddle has a negative curvature in DFT, and was followed down on both sides. A lower path, or another reaction altogether, may exist. Any barrier between the gas and the path's start wasn't searched for in DFT.", "zero_point_terms": "They are harmonic, from the vibrations of 15 atoms at and around the reacting bonds, with all the others held. Each is for r²SCAN+rVV10's own states, and needn't suit a method whose value is between others. None is given for a value whose free molecule isn't wholly among those atoms.", "warnings": "The optimiser's points go through the program's interface for dynamics, which can warn of a trajectory's energy whenever the search jumps to an unrelated structure. A real change of electronic state at a given structure shows against its single point, and is then listed as a doubt."}, "known_errors": ["This sort of step missed our check against measurements. Against 10 barriers from the gas to the dissociation of H₂, CH₄ and NH₃ on elemental metals, derived from experiments, r²SCAN+rVV10 was off by 0.34 eV on average (55% of their mean size), and too low in 9. Of 24 differences over 0.3 eV between those cases, r²SCAN+rVV10 had the right sign in 24, and was off by 0.26 eV (35%) on average. Most of the references are for a rigid face, where ours relaxes. That of H₂ on Ru is on the way in from the gas, where ours is a later saddle. No precursor was checked.", "In 97 random steps of this kind, searched with one potential, a second search with twice the tries found a path more than 0.1 eV lower, or one with no barrier, in 16, where barriers averaged 0.9 eV. Three slower ones hadn't ended, and neither search can find a mechanism that wasn't among its routes.", "On our structures, mostly of non-metals, VASP's single points repeated 133 of r²SCAN+rVV10's barriers to 0.008 eV on average (1% of their mean size), and 159 reaction energies to 0.012 eV (1%). A finer k-mesh moved such values by under 0.01 eV on average (under 1%), and by 0.17 eV at most.", "Energies are electronic ones, extrapolated to no smearing, with no zero-point, thermal or entropy terms and no spin–orbit coupling. They hold for this slab and coverage, and the slab's size wasn't varied for this case."], "doubts": ["Some of these results are doubtful; see the notes after them."], "reacting_bonds": {"site_and_mechanism": "over one Ir atom", "bonds_to_break": ["Ta65–N76"], "pairs_that_the_search_drew_together": ["Ta65–Ir52", "N76–Ir52"]}, "outcome": "Two saddles were found on the path.", "values": [{"quantity": "barrier", "definition": "The energy of saddle 1 less that of the path's start. It's the path's largest rise from a minimum to a later saddle.", "eV": {"r²SCAN+rVV10": 0.04, "rev-vdW-DF2": 0.03, "RPBE": -0.01}, "agreement": "The slab's 2 methods with dispersion span 0.01 eV.", "zero_point_term_to_add_eV": {"r²SCAN+rVV10": -0.02}}, {"quantity": "saddle's energy from the gas", "definition": "The energy of saddle 1 less that of the reactants apart. It's negative where the saddle lies below the gas's level.", "eV": {"r²SCAN+rVV10": -2.11, "rev-vdW-DF2": -1.33, "RPBE": 2.67}, "agreement": "The slab's 2 methods with dispersion agree on the sign, and span 0.78 eV, or 37% of r²SCAN+rVV10's value. RPBE, without dispersion, has the opposite sign to r²SCAN+rVV10."}, {"quantity": "reverse barrier", "definition": "The energy of saddle 1 less that of the path's end. It's the largest such rise on the way back from the path's end.", "eV": {"r²SCAN+rVV10": 0.79, "rev-vdW-DF2": 0.72, "RPBE": 0.71}, "agreement": "The slab's 2 methods with dispersion span 0.07 eV, or 9% of r²SCAN+rVV10's value.", "zero_point_term_to_add_eV": {"r²SCAN+rVV10": 0.0}}, {"quantity": "largest rise", "definition": "Each method's own largest rise from one state to a later one, between the reactants and the products, among the states that it calculated. In r²SCAN+rVV10 it's from the path's start to saddle 1.", "eV": {"r²SCAN+rVV10": 0.04, "rev-vdW-DF2": 0.03, "RPBE": 2.69}, "agreement": "The slab's 2 methods with dispersion span 0.01 eV.", "zero_point_term_to_add_eV": {"r²SCAN+rVV10": -0.02}}, {"quantity": "adsorption energy", "definition": "The energy of the path's start less that of the reactants apart. It's negative where the gas binds, before it reacts. Only places near the reacting sites were searched.", "eV": {"r²SCAN+rVV10": -2.15, "rev-vdW-DF2": -1.36, "RPBE": 2.69}, "agreement": "The slab's 2 methods with dispersion agree on the sign, and span 0.79 eV, or 37% of r²SCAN+rVV10's value. RPBE, without dispersion, has the opposite sign to r²SCAN+rVV10."}, {"quantity": "reaction energy", "definition": "The energy of the path's end less that of the reactants apart. It's negative where the step releases energy. The product is the minimum in which this path ends, and may not be the lowest.", "eV": {"r²SCAN+rVV10": -2.89, "rev-vdW-DF2": -2.05, "RPBE": 1.96}, "agreement": "The slab's 2 methods with dispersion agree on the sign, and span 0.84 eV, or 29% of r²SCAN+rVV10's value. RPBE, without dispersion, has the opposite sign to r²SCAN+rVV10."}, {"quantity": "reaction energy to the lowest product found", "definition": "The same equation's energy, to the lowest product of a separate search over sites and conformers, which a learned potential proposed and DFT relaxed. No path to that product was calculated. This case's series take this value. Its route or site, before it relaxed: with the molecule's Ta brought to an Ir atom bonded to nine Ir, and its N to an Ir atom bonded to nine Ir. In it Ta65 is bonded to N85, N94, N103, N67, Ir49, Ir52, Ir53 and Ir64; N76 is bonded to C77, C75 and Ir51.", "eV": {"r²SCAN+rVV10": -3.23, "rev-vdW-DF2": -2.42, "RPBE": 1.65}, "agreement": "The slab's 2 methods with dispersion agree on the sign, and span 0.81 eV, or 25% of r²SCAN+rVV10's value. RPBE, without dispersion, has the opposite sign to r²SCAN+rVV10."}], "notes": ["No rate is given, since the barrier or the vibrations that were calculated don't support one."], "states": {"about": "All of these are r²SCAN+rVV10's, unless a key names another method. An atom's number is its place in the cell, and a bonded neighbour is any atom within about 1.3 times the sum of the covalent radii, which at a saddle can be a mere contact. Energies count from the surface before the step, with any arriving gas far away. An imaginary wavenumber is from DFT's curvature along a direction that the optimiser's model gave, so its size is a lower limit. Where a molecule has no bound empty level, its LUMO is a state of its box. A d band's centre is taken from 10 eV below the Fermi level to 5 eV above. The dipole is the whole cell's, and is positive where its positive end is on top.", "in_order": [{"state": "the surface before the step", "is": "a minimum", "bonded_neighbours_Å": {"Ir52": "9 Ir at 2.68 to 2.71"}, "bader_charges_e": {"Ir52": -0.07}, "work_function_eV": 5.63, "d_band_centres_from_the_fermi_level_eV": {"Ir52": -2.39}, "dipole_e_Å": 0.01}, {"state": "the arriving gas", "is": "a molecule of TaC₁₀H₃₀N₅", "lengths_Å": {"Ta65–N76": 2.04}, "bonded_neighbours_Å": {"Ta65": "N94 1.98, N103 2.03, N67 2.03, N76 2.04, N85 2.04", "N76": "C77 1.45, C75 1.45, Ta65 2.04"}, "bader_charges_e": {"Ta65": 2.64, "N76": -1.21}, "homo_lumo_gap_eV": {"r²SCAN+rVV10": 3.62}}, {"state": "the path's start", "is": "a minimum", "energy_eV": -2.15, "lengths_Å": {"Ta65–N76": 2.45, "Ta65–Ir52": 3.44, "N76–Ir52": 2.16}, "bonded_neighbours_Å": {"Ir52": "N76 2.16, 9 Ir at 2.70 to 2.81", "Ta65": "N103 2.06, N94 2.08, N67 2.25, N85 2.28, N76 2.45, Ir49 2.73, Ir64 2.83, Ir61 3.28", "N76": "C75 1.47, C77 1.49, Ir52 2.16, Ta65 2.45"}, "bader_charges_e": {"Ir52": 0.15, "Ta65": 2.44, "N76": -1.07, "sum over the atoms from the gas": 0.23}, "work_function_eV": 3.46, "dipole_e_Å": 1.23, "other_bonds_since_the_reactants": "Ir49–Ta65, Ir61–Ta65, Ir61–N85, Ir64–Ta65 and Ir64–N67 formed"}, {"state": "saddle 1", "is": "a saddle", "energy_eV": -2.11, "lengths_Å": {"Ta65–N76": 2.95, "Ta65–Ir52": 3.66, "N76–Ir52": 2.11}, "imaginary_wavenumber_per_cm": 28, "bonded_neighbours_Å": {"Ir52": "N76 2.11, 9 Ir at 2.69 to 2.82", "Ta65": "N103 2.06, N94 2.07, N85 2.15, N67 2.26, Ir49 2.71, Ir64 2.85, Ir61 3.03", "N76": "C75 1.46, C77 1.47, Ir52 2.11"}, "bader_charges_e": {"Ir52": 0.18, "Ta65": 2.38, "N76": -1.02, "sum over the atoms from the gas": 0.21}, "work_function_eV": 3.5, "dipole_e_Å": 1.2, "other_bonds_since_the_reactants": "Ir49–Ta65, Ir61–Ta65, Ir61–N85, Ir64–Ta65 and Ir64–N67 formed"}, {"state": "intermediate 1", "is": "a minimum", "energy_eV": -2.15, "lengths_Å": {"Ta65–N76": 3.51, "Ta65–Ir52": 3.85, "N76–Ir52": 2.05}, "other_bonds_since_the_reactants": "Ir49–Ta65, Ir61–Ta65, Ir61–N85, Ir64–Ta65 and Ir64–N67 formed"}, {"state": "saddle 2", "is": "a saddle", "energy_eV": -2.12, "lengths_Å": {"Ta65–N76": 3.82, "Ta65–Ir52": 3.93, "N76–Ir52": 2.02}, "imaginary_wavenumber_per_cm": 104, "bonded_neighbours_Å": {"Ir52": "N76 2.02, 9 Ir at 2.67 to 2.85", "Ta65": "N103 2.06, N94 2.07, N85 2.10, N67 2.28, Ir49 2.68, Ir61 2.80, Ir64 2.94", "N76": "C75 1.45, C77 1.45, Ir52 2.02"}, "bader_charges_e": {"Ir52": 0.21, "Ta65": 2.33, "N76": -1.01, "sum over the atoms from the gas": 0.22}, "work_function_eV": 3.42, "dipole_e_Å": 1.25, "other_bonds_since_the_reactants": "Ir49–Ta65, Ir61–Ta65, Ir61–N85, Ir64–Ta65 and Ir64–N67 formed"}, {"state": "the path's end", "is": "a minimum", "energy_eV": -2.89, "lengths_Å": {"Ta65–N76": 4.52, "Ta65–Ir52": 4.01, "N76–Ir52": 2.23}, "bonded_neighbours_Å": {"Ir52": "N76 2.23, 9 Ir at 2.62 to 2.81", "Ta65": "N103 2.06, N94 2.08, N85 2.09, N67 2.26, Ir49 2.64, Ir61 2.78, Ir64 3.04", "N76": "C75 1.47, C77 1.47, Ir56 2.10, Ir52 2.23"}, "bader_charges_e": {"Ir52": 0.09, "Ta65": 2.33, "N76": -0.99, "sum over the atoms from the gas": 0.2}, "work_function_eV": 3.3, "dipole_e_Å": 1.31, "other_bonds_since_the_reactants": "Ir49–Ta65, Ir56–N76, Ir61–Ta65, Ir61–N85, Ir64–Ta65 and Ir64–N67 formed"}]}, "structures": {"about": "Positions in Å of the reacting groups and the atoms that hold them, with the vacuum along +z. The slab is periodic in its plane, so two bonded atoms may be printed a cell apart. The minima and saddles are r²SCAN+rVV10's.", "the path's start": "Ir49 0.01 6.27 12.66; Ir52 1.38 3.94 12.76; Ir56 4.08 3.90 12.54; Ir61 -2.73 6.30 12.79; Ir64 -1.41 3.85 12.86; Ta65 -0.65 5.34 15.14; C66 -3.26 3.08 15.16; N67 -1.87 3.47 14.91; C68 -1.13 2.35 15.52; H69 -3.51 3.13 16.22; H70 -3.99 3.71 14.61; H71 -3.43 2.05 14.83; H72 -0.07 2.52 15.49; H73 -1.35 1.42 14.98; H74 -1.43 2.23 16.57; C75 2.55 5.22 15.26; N76 1.52 4.24 14.90; C77 2.00 3.00 15.55; H78 2.53 5.44 16.33; H79 2.40 6.18 14.74; H80 3.55 4.85 15.00; H81 1.53 2.10 15.14; H82 1.85 3.04 16.63; H83 3.08 2.89 15.35; C84 -2.44 7.95 15.31; N85 -2.60 6.53 14.96; C86 -3.85 6.18 15.65; H87 -1.55 8.39 14.85; H88 -2.37 8.06 16.40; H89 -3.32 8.52 14.96; H90 -3.74 6.38 16.73; H91 -4.15 5.16 15.51; H92 -4.66 6.82 15.28; C93 0.41 4.65 18.05; N94 -0.69 4.70 17.12; C95 -1.89 4.36 17.85; H96 1.32 5.05 17.62; H97 0.60 3.61 18.37; H98 0.19 5.22 18.97; H99 -2.02 5.05 18.70; H100 -2.78 4.44 17.24; H101 -1.85 3.35 18.29; C102 -0.20 7.44 17.41; N103 0.15 7.00 16.06; C104 1.03 8.06 15.58; H105 -1.01 6.85 17.84; H106 0.67 7.38 18.08; H107 -0.51 8.49 17.39; H108 0.50 9.03 15.53; H109 1.88 8.19 16.26; H110 1.44 7.84 14.59", "saddle 1": "Ir49 0.00 6.25 12.67; Ir52 1.42 3.93 12.78; Ir56 4.09 3.90 12.53; Ir61 -2.73 6.31 12.82; Ir64 -1.41 3.85 12.86; Ta65 -0.92 5.52 15.11; C66 -3.16 2.91 15.17; N67 -1.84 3.47 14.90; C68 -0.93 2.49 15.54; H69 -3.36 2.88 16.25; H70 -3.98 3.44 14.67; H71 -3.21 1.86 14.81; H72 0.07 2.88 15.56; H73 -0.96 1.54 14.98; H74 -1.25 2.30 16.57; C75 2.62 5.18 15.25; N76 1.68 4.14 14.86; C77 2.20 2.92 15.49; H78 2.62 5.31 16.35; H79 2.38 6.15 14.81; H80 3.66 4.92 14.96; H81 1.67 2.03 15.17; H82 2.14 3.01 16.59; H83 3.26 2.78 15.22; C84 -2.78 7.99 15.38; N85 -2.80 6.57 14.99; C86 -4.04 6.06 15.60; H87 -1.90 8.51 15.00; H88 -2.81 8.07 16.48; H89 -3.68 8.49 14.98; H90 -4.01 6.24 16.68; H91 -4.19 5.01 15.41; H92 -4.90 6.60 15.18; C93 0.32 4.84 17.93; N94 -0.84 4.88 17.07; C95 -1.98 4.43 17.83; H96 1.16 5.35 17.47; H97 0.61 3.80 18.13; H98 0.12 5.31 18.90; H99 -2.14 5.10 18.70; H100 -2.90 4.45 17.25; H101 -1.85 3.42 18.25; C102 -0.40 7.62 17.33; N103 -0.04 7.16 15.99; C104 0.92 8.15 15.54; H105 -1.21 7.04 17.77; H106 0.46 7.59 18.01; H107 -0.72 8.67 17.28; H108 0.45 9.14 15.41; H109 1.74 8.27 16.26; H110 1.38 7.87 14.58", "saddle 2": "Ir49 0.00 6.25 12.70; Ir52 1.46 3.92 12.78; Ir56 4.11 3.90 12.52; Ir61 -2.77 6.31 12.84; Ir64 -1.38 3.86 12.83; Ta65 -1.16 5.76 15.06; C66 -2.91 2.81 15.23; N67 -1.69 3.56 14.91; C68 -0.62 2.77 15.54; H69 -3.02 2.68 16.31; H70 -3.82 3.25 14.81; H71 -2.85 1.78 14.80; H72 0.32 3.30 15.47; H73 -0.52 1.80 15.03; H74 -0.86 2.59 16.60; C75 2.71 4.98 15.39; N76 2.13 3.85 14.69; C77 2.54 2.63 15.36; H78 2.46 4.91 16.46; H79 2.33 5.93 15.00; H80 3.81 4.99 15.31; H81 2.06 1.75 14.91; H82 2.25 2.67 16.42; H83 3.63 2.48 15.32; C84 -3.22 8.07 15.36; N85 -3.05 6.66 14.98; C86 -4.22 5.98 15.56; H87 -2.36 8.67 15.04; H88 -3.35 8.15 16.44; H89 -4.13 8.47 14.88; H90 -4.25 6.15 16.64; H91 -4.22 4.92 15.34; H92 -5.14 6.41 15.12; C93 0.19 5.32 17.88; N94 -0.98 5.18 17.04; C95 -2.03 4.56 17.82; H96 0.94 5.95 17.40; H97 0.64 4.34 18.09; H98 -0.07 5.77 18.85; H99 -2.27 5.19 18.69; H100 -2.94 4.43 17.24; H101 -1.74 3.58 18.22; C102 -0.76 8.00 17.14; N103 -0.28 7.44 15.87; C104 0.87 8.25 15.52; H105 -1.59 7.44 17.54; H106 0.04 8.02 17.89; H107 -1.07 9.04 16.98; H108 0.60 9.30 15.35; H109 1.62 8.23 16.34; H110 1.37 7.86 14.63", "the path's end": "Ir49 0.01 6.25 12.72; Ir52 1.43 3.91 12.68; Ir56 4.06 3.92 12.66; Ir61 -2.77 6.30 12.84; Ir64 -1.37 3.86 12.77; Ta65 -1.15 5.85 15.05; C66 -2.58 2.76 15.31; N67 -1.47 3.62 14.88; C68 -0.27 3.00 15.45; H69 -2.56 2.61 16.40; H70 -3.55 3.14 14.99; H71 -2.47 1.75 14.85; H72 0.61 3.62 15.24; H73 -0.09 2.01 14.99; H74 -0.38 2.88 16.54; C75 2.94 5.02 15.29; N76 2.86 3.86 14.39; C77 2.99 2.67 15.24; H78 2.09 5.00 15.99; H79 2.91 5.97 14.74; H80 3.87 4.98 15.87; H81 2.73 1.75 14.69; H82 2.33 2.74 16.11; H83 4.03 2.57 15.58; C84 -3.32 8.05 15.37; N85 -3.08 6.65 14.98; C86 -4.21 5.89 15.54; H87 -2.49 8.68 15.07; H88 -3.45 8.10 16.46; H89 -4.25 8.41 14.90; H90 -4.24 6.04 16.63; H91 -4.15 4.84 15.30; H92 -5.14 6.28 15.10; C93 0.24 5.48 17.87; N94 -0.94 5.30 17.04; C95 -1.94 4.62 17.83; H96 0.97 6.12 17.37; H97 0.72 4.52 18.08; H98 -0.01 5.93 18.84; H99 -2.19 5.21 18.72; H100 -2.86 4.46 17.27; H101 -1.60 3.64 18.21; C102 -0.79 8.14 17.08; N103 -0.29 7.55 15.84; C104 0.90 8.30 15.51; H105 -1.63 7.58 17.49; H106 0.00 8.18 17.85; H107 -1.10 9.17 16.90; H108 0.68 9.37 15.32; H109 1.63 8.26 16.34; H110 1.41 7.88 14.64"}, "notes_on_the_results": {"doubts": ["In saddle 1 the molecule comes within 2.8 Å of its periodic image, so the values are those of a crowded layer."]}, "run_times": ["search for the step's paths with the learned potential PET-MAD and D3(BJ) (110 atoms): 7,085 s on 16 vCPUs (AMD EPYC).", "first guesses at the step's saddles with the learned potential PET-MAD and D3(BJ) (110 atoms): 654 s on 16 vCPUs (AMD EPYC).", "searches for saddles and their ends with a learned potential, and not DFT, 3 runs (110 atoms): 21 to 977 s each on one shared H100.", "turning groups about their bonds, with no energies: 3 s on 4 vCPUs (AMD EPYC).", "relaxations with a learned potential, and not DFT, 2 runs (110 atoms): 47 to 53 s each on one shared H100.", "checks of the proposed structures with the learned potential PET-MAD and D3(BJ), 2 runs (110 atoms): 34 to 173 s each on 8 vCPUs (AMD EPYC, Intel Xeon).", "r²SCAN+rVV10 relaxation in our DFT code, with the learned potential PET-MAD choosing the steps, 7 runs (64 to 110 atoms): 152 to 1,481 s each on 16 vCPUs (AMD EPYC, Intel Xeon, Intel Xeon 6975P-C).", "r²SCAN+rVV10 single point in our DFT code, with a search for lower electronic states, 12 runs (64 to 110 atoms): 865 to 2,081 s each on 16 vCPUs (AMD EPYC, Intel Xeon).", "r²SCAN+rVV10 relaxation of a molecule in our DFT code, with the learned potential PET-MAD choosing the steps (46 atoms): 72 s on 16 vCPUs (AMD EPYC).", "r²SCAN+rVV10 single point of a molecule in our DFT code, with a search for lower electronic states (46 atoms): 74 s on 16 vCPUs (AMD EPYC).", "r²SCAN+rVV10 search for saddles and their ends in our DFT code, with the learned potential PET-MAD choosing the steps (110 atoms): 10,660 s on 16 vCPUs (AMD EPYC).", "search for the lowest product with the learned potential PET-MAD and D3(BJ) (110 atoms): 498 s on 16 vCPUs (AMD EPYC).", "rev-vdW-DF2 single point in our DFT code, with a search for lower electronic states, 2 runs (64 to 110 atoms): 443 to 897 s each on 16 vCPUs (AMD EPYC, Intel Xeon).", "RPBE single point in our DFT code, with a search for lower electronic states, 2 runs (64 to 110 atoms): 446 to 702 s each on 16 vCPUs (AMD EPYC, Intel Xeon).", "rev-vdW-DF2 single point of a molecule in our DFT code, with a search for lower electronic states (46 atoms): 90 s on 16 vCPUs (Intel Xeon).", "RPBE single point of a molecule in our DFT code, with a search for lower electronic states (46 atoms): 26 s on 16 vCPUs (Intel Xeon).", "rev-vdW-DF2 single points on 4 structures in our DFT code, with a search for lower electronic states (110 atoms): 2,136 s on 16 vCPUs (AMD EPYC).", "RPBE single points on 4 structures in our DFT code, with a search for lower electronic states (110 atoms): 2,481 s on 16 vCPUs (AMD EPYC).", "r²SCAN+rVV10 force constants by finite differences in our DFT code, 6 runs (46 to 110 atoms): 256 to 9,842 s each on 16 vCPUs (AMD EPYC, Intel Xeon)."]}